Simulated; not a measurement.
{"formula": "CaNi2O4", "space_group": "Pnma", "property": "band gap", "method": {"name": "HSE06, without phonons or spin–orbit coupling", "program": "dft", "known_error": "In our tests HSE06 and r²SCAN disagreed on which magnets are half-metals, as on Co₂MnSi and Co₂FeSi, and we have no test of one spin's gap against measurement."}, "notes": ["HSE06 exaggerates a metal's splitting of the spins, and can make a half-metal of one that really has no such gap, or no moments.", "The calculation keeps the crystal's symmetry, so it could miss a gap that needs orbitals or charges to order, or atoms to pair.", "The remaining notes are on the crystal's structure and ground state.", "r²SCAN+U can choose the wrong magnetic order, or give one to a crystal that really has none."], "caution": "The crystal's structure or ground state is in some doubt; see the notes after the results.", "values": {"band_gap_eV": 0.0, "gap_of_one_spin_eV": 3.61, "sizes_of_the_largest_moments_within_atomic_spheres_μB": {"Ni": 1.12, "O": 0.11}}, "structure": {"cell": {"a": 8.912, "b": 2.981, "c": 10.395}, "sites": [["Ca", "4c", 0.2432, 0.25, 0.1603], ["Ni", "4c", 0.0607, 0.25, 0.3878], ["Ni", "4c", 0.0829, 0.25, 0.9003], ["O", "4c", 0.0808, 0.25, 0.5744], ["O", "4c", 0.2919, 0.25, 0.842], ["O", "4c", 0.3855, 0.25, 0.5234], ["O", "4c", 0.4742, 0.25, 0.2868]], "relaxed_in": "r²SCAN+U (U = 2.4 eV on Ni)", "starting_structure": "a calculated one from the Materials Project"}, "ground_state": {"method": "r²SCAN+U", "program": "dft", "energy_above_hull_meV_per_atom": 10, "band_gap_eV": 0.0, "magnetic_order": "ferromagnetic"}, "notes_on_the_results": {"notes": ["It is a half-metal in HSE06: the minority spin has a gap of 3.61 eV, with the Fermi level about 1.4 eV above the gap's lower edge.", "In r²SCAN+U it is a half-metal too.", "The remaining notes are on the crystal's structure and ground state.", "The crystal comes out as a metal with its U, which suits insulators: a U favours moments, and an order of charges or orbitals that would open a gap can be missed."]}, "run_times": {"this_property": ["HSE06 single point with band energies, 2 runs (28 atoms, 81 k-points, bands at 15 k-points, spin-polarised): 2.4 to 2.9 min each on 32 vCPUs (AMD EPYC).", "PBEsol+U single point, 6 runs (28 atoms, 12 k-points, spin-polarised): 17 to 27 s each on 4 vCPUs (AMD EPYC), summing to 2.2 min.", "PBEsol+U search for the lowest filling of the orbitals (28 atoms, 12 k-points, spin-polarised, light settings): 30 s on 4 vCPUs (AMD EPYC).", "Together these used 3.0 vCPU-hours."]}}